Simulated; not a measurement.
{"material": "amorphous SiO₂/largely crystalline HfO₂ with an oxide layer of 75% Pb and 25% Th", "family": "dipole layers between amorphous silica and largely crystalline hafnia", "design": {"dopant": "Pb", "codopant": "Th", "share": 25}, "added_cations_1e14_per_cm2": {"Pb": 5.44, "Th": 1.81}, "method": "Learned potentials made this structure. NEP89 quenched the two films, and PET-MAD relaxed them, and then, with every mass set to 25 u, melted the middle of the stack at 5000 K, held it at 3200 K for 4.5 ps, cooled it to 1400 K in 9 ps and then to 100 K, and relaxed it. r²SCAN at 500 eV (PAW, Γ point, dipole correction) then relaxed it for up to 12 steps, towards 0.12 eV/Å. Atoms tagged 0 stayed where the potentials put them, and those tagged 2 moved as one body. The undoped stacks' and crystalline oxides' values were calculated beforehand in the DFT code, with the same PAW files. A threshold shift is the vacuum step of a blank, which is the same stack with a layer of HfO₂, less this stack's.", "check_against_measurements": "This method missed its check: for six elements, differences between mean shifts were 0.32 V off, where 0.25 was allowed and predicting no change gives 0.44. That supports a large change's direction, and not its size. The other quantities are unchecked. No measured shift was compared for Pb. No measured shift was compared for Th.", "limits": "There is no silicon channel, gate metal or fixed charge, and the layer was put at the interface by hand. The potentials have no explicit long-range electrostatics. PET-MAD's energies favour large dipoles more than r²SCAN's do, so it probably exaggerates differences between layers. The slab's free faces can set its gap. The melt's height is fixed by an assumed volume for each oxide, which the added thickness mostly repeats.", "note": "This is one small glass. Its step scatters from glass to glass by 0.6 to 1.2 V, depending on the layer, so only the mean of many is a prediction. A state's shares are as the DFT code divides it among the atoms, and another division would give other shares.", "zero_of_the_shifts": "The blank only adds HfO₂ to HfO₂, which should shift nothing, yet its vacuum step lies 0.26 ± 0.05 V from that of the stack with no layer, for an unknown cause. So the zero of these shifts is unsure by about that much, and those from the blank were mostly more negative than the measured ones.", "threshold_shift_of_all_cells_V": {"mean": -0.705, "standard_error": 0.078, "cells": 128, "mean_from_the_stack_with_no_layer": -0.44}, "r2SCAN": {"vacuum_step_hafnia_less_silica_eV": -0.811, "slab_gap_eV": 3.696, "highest_filled_state_shares": {"O": 0.81, "Si": 0.0, "Hf": 0.04, "Pb": 0.15, "Th": 0.0}, "lowest_empty_state_shares": {"O": 0.36, "Si": 0.02, "Hf": 0.01, "Pb": 0.59, "Th": 0.02}, "threshold_shift_V": 0.357, "largest_force_left_eV_per_angstrom": 0.075, "dopants": {"Pb": {"effective_coordination_number": 3.52, "oxygen_bond_angstrom": 2.35, "share_of_its_oxygens_on_Si": 0.43, "share_of_its_oxygens_on_Hf": 0.67}, "Th": {"effective_coordination_number": 5.71, "oxygen_bond_angstrom": 2.34, "share_of_its_oxygens_on_Si": 0.86, "share_of_its_oxygens_on_Hf": 0.5}}, "Si_O_Si_bridges": 37, "oxygens_on_one_Si": 22, "O_O_bonds": 0}, "structure_from_the_learned_potentials": {"cell_angstrom": [10.5, 10.5, 30.0], "elements": "O O Si Si Si O O O Si O O Si O O Si O Si O Si Si O O O O O Si O Si O O O O Si O Si Si O O Si O O O O Si O O O O O O Si O O Si O O O O O O Si O Si O Si Si O O O Si Si O O O O O O O Hf O O Hf O Hf O Hf Hf O Hf O Hf Hf O O Hf O O O Hf O O O O O O Hf O O Hf O O Hf O O Hf O Hf O Hf O Hf Hf Hf O Hf O Hf O O O Hf O O O O O O O O O Hf O O Hf O O Pb Th Pb Pb Pb O O O Pb Th O O O O O Pb", "tags": "111000111001100110111010000111100000001000100111101011110011111010111000221111211121221112211211222122211221112111112111122122111212121122111112111111111111111111", "positions_angstrom": [[4.853, 9.262, 12.323], [9.441, 0.493, 10.833], [1.727, 7.452, 10.858], [5.177, 0.056, 6.944], [10.236, 8.836, 7.33], [8.065, 0.122, 8.643], [2.148, 2.4, 15.17], [3.8, 0.465, 10.616], [2.857, 9.254, 15.755], [1.141, 4.42, 7.724], [4.697, 5.555, 5.764], [1.101, 1.235, 14.795], [4.056, 10.226, 16.2], [2.021, 5.082, 5.359], [1.091, 3.98, 6.157], [1.452, 10.182, 15.531], [10.06, 6.122, 14.672], [6.965, 6.523, 6.907], [8.942, 9.864, 9.806], [4.768, 4.127, 9.411], [1.293, 6.422, 9.629], [5.476, 10.496, 8.507], [8.05, 6.731, 9.288], [4.266, 1.364, 6.545], [8.49, 2.088, 6.914], [3.159, 6.142, 5.889], [2.283, 10.496, 5.574], [4.736, 0.32, 12.01], [4.393, 1.306, 13.17], [2.88, 8.493, 14.342], [1.487, 6.675, 12.285], [9.384, 10.019, 6.534], [2.674, 8.983, 6.087], [4.204, 9.258, 6.665], [2.622, 1.268, 6.557], [8.585, 3.684, 6.571], [8.774, 4.814, 7.751], [2.877, 6.382, 7.477], [5.089, 0.994, 9.7], [6.706, 0.15, 6.338], [2.934, 7.616, 5.206], [1.292, 8.655, 6.919], [0.789, 0.756, 13.307], [8.154, 0.487, 7.065], [1.854, 2.555, 5.979], [8.215, 8.73, 10.77], [3.196, 4.597, 9.388], [4.916, 1.764, 21.158], [5.512, 4.58, 10.754], [9.471, 7.399, 7.137], [6.811, 4.588, 11.795], [7.084, 4.106, 5.98], [5.826, 7.698, 10.465], [5.441, 0.608, 16.361], [0.93, 8.838, 11.176], [4.447, 6.74, 12.638], [10.009, 3.853, 5.724], [5.543, 4.683, 8.127], [3.269, 7.877, 10.592], [7.435, 6.134, 11.737], [7.387, 7.309, 10.62], [6.228, 4.112, 13.23], [7.879, 9.735, 15.736], [2.164, 1.002, 8.117], [4.608, 7.855, 11.517], [2.068, 5.464, 8.54], [10.225, 8.47, 17.327], [4.854, 2.505, 9.278], [6.069, 0.829, 11.055], [8.352, 6.4, 7.77], [6.032, 5.204, 6.654], [10.206, 9.215, 8.911], [9.329, 3.258, 23.15], [1.823, 10.119, 22.531], [10.02, 1.774, 21.229], [7.544, 5.473, 18.064], [9.441, 7.154, 13.618], [1.782, 4.981, 16.884], [3.266, 8.519, 22.98], [5.153, 2.159, 16.079], [7.526, 4.427, 21.108], [7.706, 0.796, 18.893], [9.908, 8.603, 24.795], [5.868, 3.566, 22.01], [1.854, 1.524, 24.456], [3.035, 1.483, 22.793], [8.612, 4.444, 19.371], [5.012, 5.59, 21.863], [0.956, 6.763, 17.237], [4.083, 3.301, 22.946], [8.641, 1.34, 22.945], [0.512, 10.4, 20.784], [7.51, 7.886, 19.541], [6.765, 4.675, 23.69], [5.857, 0.107, 21.879], [1.04, 6.841, 15.021], [9.72, 6.953, 22.909], [7.167, 7.666, 24.721], [5.891, 6.539, 23.769], [7.522, 0.309, 20.776], [9.834, 10.094, 22.655], [1.459, 3.475, 22.656], [1.935, 8.571, 24.61], [6.789, 2.065, 22.863], [7.651, 2.714, 18.966], [0.58, 6.845, 24.37], [1.677, 6.735, 22.671], [2.117, 1.59, 20.973], [5.941, 7.435, 20.683], [2.34, 4.976, 20.933], [1.846, 4.95, 24.679], [3.03, 6.366, 13.966], [10.343, 1.641, 15.769], [5.05, 9.337, 20.253], [1.005, 3.124, 17.004], [10.049, 6.25, 18.814], [8.674, 5.163, 22.911], [4.133, 5.393, 15.211], [0.885, 3.265, 20.773], [2.055, 6.816, 18.98], [0.875, 6.686, 20.675], [2.978, 5.096, 22.971], [0.466, 3.307, 24.35], [0.107, 8.455, 20.651], [8.336, 8.462, 23.316], [9.85, 1.342, 24.638], [3.399, 8.469, 19.239], [10.065, 4.916, 20.996], [1.487, 1.27, 17.66], [7.334, 10.256, 23.314], [10.493, 10.492, 17.266], [9.87, 5.133, 24.691], [2.095, 9.98, 19.432], [5.351, 8.311, 22.533], [7.389, 6.91, 22.236], [5.968, 0.418, 17.891], [3.896, 6.686, 24.031], [4.262, 10.443, 23.218], [9.777, 0.251, 19.11], [8.464, 0.197, 16.973], [8.429, 7.337, 17.898], [9.711, 3.615, 17.733], [4.772, 6.919, 19.162], [0.642, 10.192, 24.244], [2.63, 4.48, 13.246], [9.43, 6.087, 16.189], [8.083, 1.62, 12.313], [0.285, 8.888, 13.414], [1.408, 0.717, 10.137], [0.72, 4.361, 12.205], [3.554, 4.972, 18.902], [10.155, 4.592, 14.18], [7.966, 3.554, 11.322], [2.582, 8.277, 17.039], [3.385, 1.388, 19.019], [4.345, 3.35, 14.321], [2.903, 7.948, 21.081], [1.625, 3.382, 18.955], [9.058, 9.713, 14.631], [6.517, 0.003, 15.275], [7.525, 8.319, 16.418], [8.111, 4.065, 16.209]]}, "structure_after_r2SCAN": {"cell_angstrom": [10.5, 10.5, 30.0], "elements": "O O Si Si Si O O O Si O O Si O O Si O Si O Si Si O O O O O Si O Si O O O O Si O Si Si O O Si O O O O Si O O O O O O Si O O Si O O O O O O Si O Si O Si Si O O O Si Si O O O O O O O Hf O O Hf O Hf O Hf Hf O Hf O Hf Hf O O Hf O O O Hf O O O O O O Hf O O Hf O O Hf O O Hf O Hf O Hf O Hf Hf Hf O Hf O Hf O O O Hf O O O O O O O O O Hf O O Hf O O Pb Th Pb Pb Pb O O O Pb Th O O O O O Pb", "tags": "111000111001100110111010000111100000001000100111101011110011111010111000221111211121221112211211222122211221112111112111122122111212121122111112111111111111111111", "positions_angstrom": [[4.895, 9.243, 12.274], [9.474, 0.516, 10.812], [1.824, 7.471, 10.79], [5.177, 0.056, 6.944], [10.236, 8.836, 7.33], [8.065, 0.122, 8.643], [2.269, 2.36, 15.119], [3.82, 0.479, 10.624], [2.961, 9.217, 15.664], [1.141, 4.42, 7.724], [4.697, 5.555, 5.764], [1.226, 1.202, 14.704], [4.144, 10.213, 16.089], [2.021, 5.082, 5.359], [1.091, 3.98, 6.157], [1.556, 10.142, 15.432], [10.143, 6.086, 14.541], [6.965, 6.523, 6.907], [8.961, 9.877, 9.805], [4.768, 4.132, 9.41], [1.3, 6.447, 9.598], [5.476, 10.496, 8.507], [8.11, 6.729, 9.292], [4.266, 1.364, 6.545], [8.49, 2.088, 6.914], [3.159, 6.142, 5.889], [2.283, 10.496, 5.574], [4.791, 0.301, 11.985], [4.469, 1.286, 13.156], [2.984, 8.459, 14.252], [1.606, 6.693, 12.213], [9.384, 10.019, 6.534], [2.674, 8.983, 6.087], [4.204, 9.258, 6.665], [2.622, 1.268, 6.557], [8.585, 3.684, 6.571], [8.774, 4.814, 7.751], [2.877, 6.382, 7.477], [5.1, 1.001, 9.695], [6.706, 0.15, 6.338], [2.934, 7.616, 5.206], [1.292, 8.655, 6.919], [0.955, 0.733, 13.204], [8.154, 0.487, 7.065], [1.854, 2.555, 5.979], [8.282, 8.73, 10.786], [3.194, 4.601, 9.396], [4.956, 1.646, 21.028], [5.52, 4.59, 10.747], [9.471, 7.399, 7.137], [6.856, 4.571, 11.738], [7.084, 4.106, 5.98], [5.913, 7.709, 10.422], [5.544, 0.572, 16.253], [1.058, 8.872, 11.096], [4.536, 6.715, 12.568], [10.009, 3.853, 5.724], [5.543, 4.683, 8.127], [3.369, 7.84, 10.493], [7.481, 6.114, 11.725], [7.459, 7.307, 10.628], [6.336, 4.036, 13.18], [7.954, 9.688, 15.617], [2.164, 1.002, 8.117], [4.684, 7.84, 11.457], [2.068, 5.464, 8.54], [10.299, 8.393, 17.192], [4.852, 2.511, 9.281], [6.107, 0.819, 11.025], [8.352, 6.4, 7.77], [6.032, 5.204, 6.654], [10.206, 9.215, 8.911], [9.385, 3.142, 23.022], [1.879, 10.002, 22.404], [10.07, 1.655, 21.105], [7.594, 5.4, 17.911], [9.55, 7.129, 13.482], [1.832, 4.909, 16.758], [3.322, 8.403, 22.852], [5.288, 2.137, 15.997], [7.554, 4.339, 20.954], [7.798, 0.704, 18.787], [9.964, 8.486, 24.667], [5.922, 3.456, 21.883], [1.91, 1.407, 24.328], [3.091, 1.366, 22.666], [8.659, 4.375, 19.224], [5.063, 5.472, 21.754], [1.031, 6.694, 17.122], [4.139, 3.184, 22.818], [8.696, 1.223, 22.818], [0.568, 10.281, 20.657], [7.587, 7.788, 19.412], [6.82, 4.558, 23.563], [5.918, 0.008, 21.76], [1.12, 6.794, 14.918], [9.776, 6.836, 22.781], [7.222, 7.549, 24.593], [5.947, 6.422, 23.642], [7.589, 0.186, 20.659], [9.89, 9.977, 22.527], [1.514, 3.358, 22.529], [1.991, 8.454, 24.482], [6.844, 1.946, 22.715], [7.75, 2.616, 18.874], [0.636, 6.729, 24.242], [1.733, 6.618, 22.543], [2.172, 1.491, 20.84], [6.012, 7.333, 20.557], [2.395, 4.867, 20.806], [1.902, 4.833, 24.551], [3.126, 6.346, 13.903], [10.436, 1.594, 15.632], [5.122, 9.226, 20.126], [1.047, 3.066, 16.912], [10.106, 6.169, 18.679], [8.73, 5.046, 22.783], [4.237, 5.386, 15.14], [0.922, 3.148, 20.658], [2.126, 6.723, 18.854], [0.936, 6.562, 20.544], [3.033, 4.979, 22.843], [0.522, 3.191, 24.223], [0.191, 8.337, 20.543], [8.392, 8.345, 23.188], [9.906, 1.226, 24.51], [3.472, 8.37, 19.128], [10.106, 4.801, 20.866], [1.521, 1.197, 17.57], [7.389, 10.139, 23.186], [10.557, 10.411, 17.133], [9.926, 5.016, 24.563], [2.158, 9.869, 19.325], [5.406, 8.194, 22.405], [7.447, 6.798, 22.11], [6.066, 0.335, 17.772], [3.952, 6.569, 23.904], [4.318, 10.326, 23.09], [9.846, 0.133, 18.984], [8.542, 0.148, 16.848], [8.491, 7.262, 17.756], [9.737, 3.558, 17.56], [4.844, 6.806, 19.051], [0.698, 10.076, 24.116], [2.73, 4.46, 13.169], [9.485, 6.037, 16.043], [8.13, 1.681, 12.284], [0.387, 8.873, 13.328], [1.428, 0.748, 10.156], [0.836, 4.384, 12.077], [3.634, 4.863, 18.795], [10.247, 4.565, 14.026], [7.982, 3.545, 11.185], [2.678, 8.223, 16.927], [3.434, 1.285, 18.89], [4.411, 3.331, 14.272], [2.973, 7.832, 20.959], [1.668, 3.313, 18.839], [9.15, 9.682, 14.529], [6.603, -0.03, 15.146], [7.591, 8.273, 16.292], [8.129, 4.033, 16.032]]}, "run_times": ["melt and quench of 2 cells with the learned potential PET-MAD, 64 runs (162 atoms): 2,107 to 6,017 s each on 4 vCPUs (AMD EPYC, Intel Xeon).", "r²SCAN relaxation, 128 runs (162 atoms): 150 to 1,161 s each on 16 vCPUs (AMD EPYC, Intel Xeon).", "HSE06 single point, 4 runs (162 atoms): 513 to 1,019 s each on 16 vCPUs (AMD EPYC, Intel Xeon)."]}